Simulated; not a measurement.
{"formula": "TiFeGa2", "space_group": "P4/mmm", "property": "electric field gradients and quadrupole couplings", "method": {"name": "r²SCAN", "program": "dft", "known_error": "In our tests on 74 crystals, none a known magnet or with a U, 83 quadrupole couplings lay typically 10% from the measured ones, but small ones can be far off, and in four salts with nearly degenerate d orbitals Fe's Mössbauer splittings were mostly 1.6 to 3 times too large."}, "notes": ["The gradients are for atoms at rest. Vzz is the tensor's principal value of largest size. A coupling is the size of eQVzz/h, for the isotope's tabulated quadrupole moment Q (Stone, IAEA, INDC(NDS)-0833, 2021).", "The gradients are those of the magnetic state, whose order, uneven filling of the orbitals or slight distortion can give a site a gradient or an asymmetry that the structure's symmetry forbids. Where it makes a site's atoms differ, the largest is given. An NQR line leaves out the hyperfine field of that order, which would split it.", "The remaining notes are on the crystal's structure and ground state.", "r²SCAN puts the magnetic metals Cr, Fe and Co too low in energy beside many of their compounds, so one that has been made can seem unstable, most of all where that element is among its competing phases.", "r²SCAN can give a metal moments that are too large, or that the real one lacks, and can choose the wrong order."], "caution": "Some of these results are doubtful; see the notes after them.", "values": {"sites": {"Ti": {"Vzz_1e21_V_per_m2": 2.14, "asymmetry": 0.0, "isotope": "49Ti", "quadrupole_coupling_size_MHz": 12.8, "highest_NQR_line_MHz": 2.74}, "Fe": {"Vzz_1e21_V_per_m2": 2.25, "asymmetry": 0.0}, "Ga": {"Vzz_1e21_V_per_m2": -7.08, "asymmetry": 0.81, "Vzz_axis": "along c", "isotope": "69Ga", "quadrupole_coupling_size_MHz": 29.3, "highest_NQR_line_MHz": 16.2}}}, "structure": {"cell": {"a": 3.843, "c": 3.885}, "sites": [["Ti", "1a", 0, 0, 0], ["Fe", "1c", 0.5, 0.5, 0], ["Ga", "2e", 0, 0.5, 0.5]], "relaxed_in": "r²SCAN", "starting_structure": "a calculated one from the Alexandria database"}, "ground_state": {"method": "r²SCAN", "program": "dft", "energy_above_hull_meV_per_atom": 15, "magnetic_order": "antiferromagnetic"}, "notes_on_the_results": {"notes": ["By Löwdin's projections, Ga's p orbital along the axis of Vzz holds 1.02 electrons, and the two across it 0.76 each on average. These counts move charge from anions to cations, so they compare only between sites with like neighbours, and to about 0.03 electron. In our tests such counts followed large changes of a gradient, but not always those of about 10%.", "At Ti and Fe, a coarser mesh of k-points may change the gradient by up to a quarter, or by 0.04 × 10²¹ V/m² where it is small.", "Where the asymmetry is near 1, Vzz's sign and axis say little."]}, "run_times": {"this_property": ["r²SCAN single point with electric field gradients, 2 runs (8 atoms, spin-polarised): 21 s (12×12×12 k-mesh) and 33 s (15×15×15 k-mesh) on 16 vCPUs (Intel Xeon).", "r²SCAN single point (8 atoms, 9×9×9 k-mesh, spin-polarised): 38 s on 4 vCPUs (Intel Xeon).", "Together these used 17 vCPU-minutes."]}}